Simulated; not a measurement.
{"formula": "C20H10Br2N2", "space_group": "C2/c", "property": "electric field gradients and quadrupole couplings", "method": {"name": "r²SCAN+rVV10", "program": "dft", "known_error": "In our tests on 74 crystals, 83 quadrupole couplings of various elements lay typically 10% from the measured ones, and within 25% four times in five, though small ones can be far off."}, "notes": ["The gradients are for atoms at rest. Vzz is the tensor's principal value of largest size. A coupling is the size of eQVzz/h, for the isotope's tabulated quadrupole moment Q (Stone, IAEA, INDC(NDS)-0833, 2021). A site's number counts its element's sites in the structure's order.", "Our tests had no ²H, and no ¹⁴N in a molecule. Where water or a CH₃, NH₃ or NH₄ group turns, a measured coupling is an average, and can be far smaller."], "caution": "The crystal's structure or ground state is in some doubt; see the notes after the results.", "structure": {"cell": {"a": 3.831, "b": 26.486, "c": 14.615, "beta": 96.32}, "sites": [["C", "8f", 0.0607, 0.1852, 0.2058], ["C", "8f", 0.0665, 0.094, 0.2063], ["C", "8f", 0.0683, 0.0079, 0.2062], ["C", "8f", 0.0701, 0.0859, 0.7055], ["C", "8f", 0.1248, 0.1405, 0.1633], ["C", "8f", 0.1356, 0.0397, 0.6622], ["C", "8f", 0.1454, 0.1308, 0.6603], ["C", "8f", 0.1682, 0.416, 0.4675], ["C", "8f", 0.2274, 0.3701, 0.4247], ["C", "8f", 0.2354, 0.4605, 0.4238], ["H", "8f", 0.0674, 0.4172, 0.5339], ["H", "8f", 0.1071, 0.1669, 0.6922], ["H", "8f", 0.1739, 0.3348, 0.4581], ["H", "8f", 0.1934, 0.4967, 0.4549], ["H", "8f", 0.2185, 0.1401, 0.096], ["N", "8f", 0.1346, 0.0506, 0.1642], ["Br", "8f", 0.1418, 0.2458, 0.1438]], "relaxed_in": "r²SCAN+rVV10", "starting_structure": "a measured one from the Crystallography Open Database"}, "values": {"sites": {"C1": {"Vzz_1e21_V_per_m2": -2.84, "asymmetry": 0.76}, "C2": {"Vzz_1e21_V_per_m2": 2.39, "asymmetry": 0.61}, "C3": {"Vzz_1e21_V_per_m2": 2.93, "asymmetry": 0.44}, "C4": {"Vzz_1e21_V_per_m2": 2.7, "asymmetry": 0.28}, "C5": {"Vzz_1e21_V_per_m2": 2.37, "asymmetry": 0.07}, "C6": {"Vzz_1e21_V_per_m2": 2.35, "asymmetry": 0.41}, "C7": {"Vzz_1e21_V_per_m2": 2.8, "asymmetry": 0.14}, "C8": {"Vzz_1e21_V_per_m2": 3.08, "asymmetry": 0.1}, "C9": {"Vzz_1e21_V_per_m2": 3.05, "asymmetry": 0.21}, "C10": {"Vzz_1e21_V_per_m2": 3.26, "asymmetry": 0.17}, "H1": {"Vzz_1e21_V_per_m2": 2.85, "asymmetry": 0.07, "isotope": "2H", "quadrupole_coupling_size_MHz": 0.197, "highest_NQR_line_MHz": 0.151}, "H2": {"Vzz_1e21_V_per_m2": 2.89, "asymmetry": 0.08, "isotope": "2H", "quadrupole_coupling_size_MHz": 0.2, "highest_NQR_line_MHz": 0.154}, "H3": {"Vzz_1e21_V_per_m2": 2.86, "asymmetry": 0.06, "isotope": "2H", "quadrupole_coupling_size_MHz": 0.198, "highest_NQR_line_MHz": 0.151}, "H4": {"Vzz_1e21_V_per_m2": 2.88, "asymmetry": 0.04, "isotope": "2H", "quadrupole_coupling_size_MHz": 0.199, "highest_NQR_line_MHz": 0.151}, "H5": {"Vzz_1e21_V_per_m2": 2.88, "asymmetry": 0.07, "isotope": "2H", "quadrupole_coupling_size_MHz": 0.199, "highest_NQR_line_MHz": 0.152}, "N": {"Vzz_1e21_V_per_m2": -9.91, "asymmetry": 0.31, "isotope": "14N", "quadrupole_coupling_size_MHz": 4.9, "highest_NQR_line_MHz": 4.05}, "Br": {"Vzz_1e21_V_per_m2": 78.0, "asymmetry": 0.11, "Vzz_axis": "towards a neighbouring C", "isotope": "79Br", "quadrupole_coupling_size_MHz": 582, "highest_NQR_line_MHz": 292}}}, "ground_state": {"method": "r²SCAN+rVV10", "program": "dft", "energy_above_hull_meV_per_atom": 288, "magnetic_order": "none"}, "notes_on_the_results": {"notes": ["Among the atoms of Br, Vzz lies along 2 different directions.", "By Löwdin's projections, Br's p orbital along the axis of Vzz holds 1.18 electrons, and the two across it 1.94 each on average. These counts move charge from anions to cations, so they compare only between sites with like neighbours, and to about 0.03 electron. In our tests such counts followed large changes of a gradient, but not always those of about 10%.", "The remaining notes are on the crystal's structure and ground state.", "In our tests on crystals of molecules, so narrow a gap in r²SCAN+rVV10 was typically 25 to 40% narrower than HSE06's, which may itself be too narrow."]}, "run_times": {"this_property": ["r²SCAN+rVV10 single point with electric field gradients (68 atoms, 80 k-points): 55 s on 16 vCPUs (Intel Xeon).", "r²SCAN+rVV10 single point (68 atoms, 80 k-points): 78 s on 16 vCPUs (Intel Xeon).", "Together these used 35 vCPU-minutes."]}}